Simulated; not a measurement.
{"formula": "Hf2Pd2AlBi", "space_group": "I-42d", "property": "Seebeck coefficient against doping and temperature", "of": {"carriers": "electrons"}, "method": {"name": "Boltzmann equation at a constant relaxation time, on r²SCAN's bands with spin–orbit coupling", "program": "The DFT code and BoltzTraP2 26.3.1", "known_error": "In our tests on 18 doped crystals with gaps under 1 eV in r²SCAN, it missed 76 measured coefficients by 24 μV/K in the median, and nine in ten by under 100."}, "notes": ["BoltzTraP2 interpolated the bands from 217 k-points that symmetry leaves distinct, and misses further points near the edges by about 4 meV.", "In an intermetallic compound of a transition metal, HSE06 can make the gap far too wide.", "The undoped values hang on the gap, and the coefficient above all on the assumption that electrons and holes have the same relaxation time. At 300 K they hold only for a perfect crystal, since a real one's defects can outnumber so few carriers.", "Each mass is that of one parabolic band with as many electrons and the same conductivity or Seebeck coefficient. Those are of the electrons alone, and count the undoped crystal's own among them.", "The values without an axis are for grains of all orientations side by side.", "While one sign of carrier conducts, the coefficient depends on how the relaxation time changes with energy, and not on its length. The second set of values has scattering in proportion to the density of states, which in doped crystals missed measurements by more, nearly always falling short, and sometimes had the wrong sign.", "Doping only moves the Fermi level in the static crystal's bands, which is crude at 10²¹ per cm³. Phonon drag and polarons are left out, and whether the crystal can be so doped or so heated isn't calculated.", "The remaining notes are on the crystal's structure and ground state.", "Without spin–orbit coupling, the gap in r²SCAN of a compound of Pb, Bi or Po can be far wider than the real one, as it is in PbTe and Bi₂Te₃."], "caution": "Some of these results are doubtful; see the notes after them.", "structure": {"cell": {"a": 6.312, "c": 12.596}, "sites": [["Hf", "8c", 0, 0, 0.2441], ["Pd", "8d", 0.2341, 0.25, 0.125], ["Al", "4a", 0, 0, 0], ["Bi", "4b", 0, 0, 0.5]], "relaxed_in": "r²SCAN", "starting_structure": "a calculated one from the Open Quantum Materials Database"}, "values": {"net_doping_per_cm3": [1e+18, 1e+19, 1e+20, 1e+21], "seebeck_coefficient_microvolt_per_K": {"300 K": [-450, -261, -133, -42], "600 K": [-231, -379, -221, -86], "900 K": [-106, -194, -270, -124]}, "seebeck_coefficient_with_scattering_by_density_of_states_microvolt_per_K": {"300 K": [-374, -182, -36, -20], "600 K": [-356, -279, -115, -43], "900 K": [-232, -245, -174, -66]}, "seebeck_coefficient_by_axis_microvolt_per_K": {"a": {"300 K": [-444, -254, -122, -46], "600 K": [-253, -371, -214, -90], "900 K": [-123, -206, -268, -127]}, "c": {"300 K": [-485, -300, -174, -32], "600 K": [-162, -405, -243, -76], "900 K": [-57, -158, -274, -114]}}, "conductivity_over_relaxation_time_1e18_per_ohm_m_s": {"300 K": [0.05, 0.5, 4.7, 36], "600 K": [0.13, 0.47, 4.3, 35], "900 K": [0.97, 1.1, 4.1, 34]}, "conductivity_over_relaxation_time_by_axis_1e18_per_ohm_m_s": {"a": {"300 K": [0.063, 0.63, 5.5, 40], "600 K": [0.15, 0.55, 4.9, 39], "900 K": [1.1, 1.2, 4.6, 38]}, "c": {"300 K": [0.023, 0.24, 3.1, 29], "600 K": [0.096, 0.31, 3.2, 28], "900 K": [0.78, 0.86, 3.1, 26]}}, "undoped_seebeck_coefficient_microvolt_per_K": {"300 K": -174, "600 K": -103, "900 K": -94}, "undoped_seebeck_coefficient_with_scattering_by_density_of_states_microvolt_per_K": {"300 K": -702, "600 K": -341, "900 K": -229}, "undoped_seebeck_coefficient_by_axis_microvolt_per_K": {"a": {"300 K": -269, "600 K": -135, "900 K": -112}, "c": {"300 K": 171, "600 K": -10, "900 K": -45}}, "undoped_conductivity_over_relaxation_time_1e18_per_ohm_m_s": {"300 K": 0.00048, "600 K": 0.12, "900 K": 0.96}, "undoped_conductivity_over_relaxation_time_by_axis_1e18_per_ohm_m_s": {"a": {"300 K": 0.00056, "600 K": 0.13, "900 K": 1.0}, "c": {"300 K": 0.00031, "600 K": 0.089, "900 K": 0.78}}, "undoped_carriers_of_each_sign_per_cm3": {"300 K": 6000000000000000.0, "600 K": 1.6e+18, "900 K": 1.5e+19}, "fermi_level_above_the_conduction_band_bottom_eV": {"300 K": [-0.07, 0.0, 0.1, 0.29], "600 K": [-0.16, -0.08, 0.05, 0.27], "900 K": [-0.16, -0.14, 0.0, 0.25]}, "conductivity_mass_in_electron_masses": {"300 K": [0.56, 0.57, 0.6, 0.78], "600 K": [0.62, 0.62, 0.65, 0.8], "900 K": [0.69, 0.69, 0.71, 0.82]}, "seebeck_mass_in_electron_masses": {"300 K": [0.71, 0.74, 1.1, 1.4], "600 K": [1.1, 1.1, 1.2, 1.5], "900 K": [1.3, 1.3, 1.4, 1.6]}, "highest_power_factor_over_relaxation_time_1e10_W_per_m_K2_s": {"300 K": 10, "600 K": 28, "900 K": 52}, "doping_at_that_power_factor_per_cm3": {"300 K": 3e+20, "600 K": 4e+20, "900 K": 1e+21}, "seebeck_coefficient_at_that_power_factor_microvolt_per_K": {"300 K": -96, "600 K": -129, "900 K": -124}, "with_a_coefficient_of_at_least_100_microvolt_per_K": {"highest_power_factor_over_relaxation_time_1e10_W_per_m_K2_s": {"300 K": 10}, "doping_at_that_power_factor_per_cm3": {"300 K": 2e+20}, "seebeck_coefficient_at_that_power_factor_microvolt_per_K": {"300 K": -101}}, "gap_of_these_bands_eV": 0.46}, "ground_state": {"method": "r²SCAN", "program": "dft", "energy_above_hull_meV_per_atom": 16, "magnetic_order": "none"}, "notes_on_the_results": {"notes": ["The undoped crystal's own electrons and holes change the coefficient by 10 μV/K or more up to 10¹⁹ per cm³ at 600 K and up to 10²⁰ at 900 K, and the second set's often at heavier doping and lower temperature too. Those values hang on the gap, and on giving electrons and holes the same relaxation time. HSE06 gives these bands a gap of 0.56 eV.", "The bands have a gap of 0.46 eV, against a gap of 0.47 eV without spin–orbit coupling.", "Within 0.3 eV of their bottom, the conduction bands have minima at Γ (one valley), at a point near k = (0.11, 0, 1) (4 valleys, 0.10 eV higher) and at the zone-boundary point k = (0, 0, 1) (one valley, 0.13 eV higher). Here k is in the reciprocal axes of the conventional cell. Valleys with a barrier of under 15 meV between them count as one.", "The highest power factor is sought among the dopings of 10¹⁷ to 10²¹ per cm³ that give the coefficient the carriers' own sign, and leave the Fermi level within 0.5 eV of the gap. At 900 K it is still rising at one of those limits. At 300 K its coefficient is under 100 μV/K in size, so the carriers' own conduction of heat would leave a poor thermoelectric."]}, "run_times": {"this_property": ["r²SCAN+SOC single point with band energies, 4 runs (12 atoms, 75 k-points): from 36 s (bands at 12 k-points) to 2.0 min (bands at 127 k-points) on 16 vCPUs, summing to 4.1 min.", "BoltzTraP2, band interpolation and Boltzmann transport (12 atoms, 24 bands, 217 irreducible k-points): 17 s on 4 vCPUs (AMD EPYC).", "BoltzTraP2, band interpolation and search for valleys (12 atoms, 24 bands, 217 irreducible k-points): 15 s on 4 vCPUs (AMD EPYC).", "Together these used 68 vCPU-minutes."]}}